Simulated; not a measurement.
{"material": "amorphous Si₃₄Ge₂₆Te₄₀", "family": "selector and phase-change alloys", "design": {"base": "Ge", "second": "Si", "second_percent": 34, "third": "Te", "third_percent": 40, "fourth": null, "fourth_percent": 0}, "nominal_atomic_percent": {"Ge": 26.0, "Si": 34.0, "Te": 40.0}, "method": "A learned potential (a NEP) cooled 6 melts of about 100 atoms (starting temperature 1200 K) at 0.7 K/ps, under 0.3 GPa, and another, PET-MAD, annealed them. r²SCAN+rVV10 then relaxed each glass's atoms and volume at 0 K. The melts were cooled under a load, which was chosen to bring six trial glasses near their measured densities. So fast a quench leaves more disorder than a real glass has, and the composition may really crystallise or unmix. The cells were relaxed in r²SCAN+rVV10 at one k-point, without spin, first by VASP and then more tightly by our DFT code, which moved a cell's atoms by up to 0.27 Å. The density, the neighbours, the spectrum and HSE06's levels are our DFT code's, of the cells as it left them. The moduli, the formation energy and any dielectric constant are VASP's, of the cells as VASP had left them. A cell counts as relaxed if no force is over 0.15 eV/Å. A learned potential proposes how the ions follow a strain or a field, and directions in which it slides are pinned. That can leave one cell's modulus a fifth too high. The moduli are Voigt's averages, an upper bound. Neighbours are counted within 0.4 Å of the sum of their covalent radii but not across four-membered rings, and their means are over the atoms. The mean bond length averages each kind of bond's median. The formation energy is from the elements' crystals and molecules, whose runs had their own cutoff and k-meshes, with no correction. The electrons' responses are plain r²SCAN's. The spectrum is our DFT code's, of independent electrons on a 2×2×2 mesh, with the empty bands raised by HSE06's shift. Tauc's line is fitted where α is 100,000 to 400,000 per cm. The index is at 1550 nm, from that spectrum alone. The index leaves out the defects' absorption, below the Tauc gap or under 0.25 eV in r²SCAN. From that cut up to the foot of the range of Tauc's fit, or to 0.2 eV above the cut if that is higher, ε₂ is capped by a curve of Tauc's form, (1 − cut/E)², which is scaled to meet the spectrum there, so that ε₂ falls to zero with no step. That shape is a choice. The index's standard error holds the cut and the cap still. A nearly gapless cell's index can be a fifth from the others'. In plain r²SCAN the mean gap of the cells is 0.51 eV at Γ, but 0.28 eV on the spectrum's mesh, so a gap at Γ can overstate a cell's band gap.", "check_against_measurements": {"summary": "Against measurements on chalcogenide films and glasses, this method's mean error, and its root-mean-square error in a change, were: density 3% low and 4% (32 cases, and 1 with no value); Young's modulus 14% low and 20% (32 cases); index 7% high and 11% (18 cases); dielectric constant κ 4% high and 24% (8 cases, and 2 with no value); Tauc gap 22% low and 29% (27 cases). Over amorphous materials of all sorts, they were 1% high and 2% for 50 bond lengths, and 1% high and 13% for 53 coordination numbers. Between like materials the Tauc gap did no better than predicting no change. There were too few cases to judge dielectric constant κ. No formation energy or thermal conductivity was compared. The check didn't have the cap on the spectrum, or our DFT code's relaxation, spectra and levels, so the errors with those are untested.", "properties": {"density": {"bar": "met", "least_change_taken_as_resolved": "10%"}, "Young's modulus": {"bar": "missed, with an error in a change of 20%, against a bar of 13% and 44% for predicting no change", "least_change_taken_as_resolved": "22%"}, "refractive index": {"bar": "missed, with an error in a change of 11%, against a bar of 3.5% and 22% for predicting no change", "least_change_taken_as_resolved": "13%"}, "mean bond length": {"bar": "missed, with an error in a change of 2.7% among films, against a bar of 2% and 22% for predicting no change", "least_change_taken_as_resolved": "4%"}, "mean coordination number": {"bar": "missed, with an error in a change of 13% (15% among films), against a bar of 10% and 69% for predicting no change", "least_change_taken_as_resolved": "17%"}}, "failed": {"Tauc gap, between like materials": "an error in a change of 29%, against a bar of 9% and 24% for predicting no change"}}, "density_g_per_cm3": {"mean": 4.562, "standard_error": 0.043, "cells": 6}, "youngs_modulus_gpa": null, "refractive_index": {"mean": 3.923, "standard_error": 0.078, "cells": 6}, "static_dielectric_constant": {"mean": 17.605, "standard_error": 1.287, "cells": 2}, "tauc_gap_ev": {"mean": 0.678, "standard_error": 0.051, "cells": 6}, "mean_coordination": {"mean": 3.21, "standard_error": 0.009, "cells": 6}, "mean_bond_length_angstrom": {"mean": 2.518, "standard_error": 0.003, "cells": 6}, "formation_energy_ev_per_atom": {"mean": 0.101, "standard_error": 0.004, "cells": 6}, "reuss_lower_bound_on_youngs_modulus_gpa": null, "neighbours": {"Ge": {"Ge": {"number": 0.923, "median_distance_angstrom": 2.519}, "Si": {"number": 1.346, "median_distance_angstrom": 2.413}, "Te": {"number": 1.474, "median_distance_angstrom": 2.688}}, "Si": {"Ge": {"number": 1.029, "median_distance_angstrom": 2.413}, "Si": {"number": 1.559, "median_distance_angstrom": 2.362}, "Te": {"number": 1.407, "median_distance_angstrom": 2.538}}, "Te": {"Ge": {"number": 0.958, "median_distance_angstrom": 2.688}, "Si": {"number": 1.196, "median_distance_angstrom": 2.538}, "Te": {"number": 0.042, "median_distance_angstrom": 2.839}}}, "spectrum": {"note": "Near and below the gap it includes the defect states that so fast a quench leaves. There one cell's transition can dominate, and so coarse a mesh can exaggerate it.", "photon_energy_ev": [0.2, 0.7, 1.2, 1.7, 2.2, 2.7, 3.2, 3.7], "epsilon_2": [0.0, 3.16, 4.715, 7.239, 9.425, 11.534, 13.471, 14.494]}, "each_cells_hse06_gap_between_levels_at_gamma_ev": [0.608, 0.727, 1.113, 0.683, 0.585, 0.834], "hse06_shift_of_the_spectrum_ev": 0.307, "each_cells_refractive_index": [4.029, 3.762, 3.821, 4.096, 4.134, 3.676], "notes_on_the_results": {"why_null": "Values of youngs_modulus_gpa and reuss_lower_bound_on_youngs_modulus_gpa that aren't known to be sound are left out.", "remarks": ["Cell 1 gave no response to a field. As VASP had left it, its gap in r²SCAN is under 0.25 eV, which is too narrow for a finite field.", "Cell 4 gave no response to a field. As VASP had left it, its gap in r²SCAN is under 0.25 eV, which is too narrow for a finite field.", "HSE06's highest filled and lowest empty levels at Γ may be a defect's.", "HSE06's shift is how much further apart it puts the six levels on each side of the gap, on average, than r²SCAN does.", "Tauc's line is fitted to the cells' mean r²SCAN spectrum of independent electrons, raised by HSE06's shift, where α is 100,000 to 400,000 cm⁻¹.", "The cells that have a spectrum have a mean density of 4.562 g/cm³.", "These cells' mean spectrum absorbs at the index's wavelength (α is about 40,000 cm⁻¹, before any cap), so that figure is the real part.", "The index depends on the place and the shape of its cut. With a linear ramp from 0.2 eV below the cut to 0.2 eV above it, in place of the cap, it would be 4.059."]}, "run_times": ["melt and quench on a learned NEP in LAMMPS, and an anneal on PET-MAD-S 1.6, 6 runs (100 atoms): 722 to 752 s each on 4 vCPUs (Intel Xeon).", "r²SCAN+rVV10 relaxation in our DFT code, 6 runs (100 atoms): 51 to 198 s each on 8 vCPUs (AMD EPYC, Intel Xeon).", "r²SCAN optical spectrum and HSE06 levels in our DFT code, 6 runs (100 atoms): 83 to 218 s each on 16 vCPUs (AMD EPYC, Intel Xeon)."]}